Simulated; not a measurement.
{"formula": "Hf3CoRu2", "space_group": "P4/mmm", "property": "Bader charges", "method": {"name": "r²SCAN, with Bader's analysis of the density", "program": "our DFT code", "known_error": "In our tests on over 100 crystals, our DFT code's and VASP's mean charges of an element differed by 0.01 e in the median, and by about 0.3 e at most, in perchlorates, where our DFT code's match a calculation with all the electrons."}, "notes": ["Sites are numbered by element in the order of the structure's list, and are given only where an element's atoms differ by 0.05 e or more.", "A Bader charge is not an oxidation state: in a salt it's usually smaller, and in an alloy it also counts how the atoms share the space.", "Our own script averages the atoms' charges, and gives any maximum of the density on a bond between two like atoms of a non-metal or metalloid to those atoms.", "Electrons between the atoms, as in an electride, count as an atom's unless the density has a maximum there.", "The values leave out spin–orbit coupling.", "The remaining notes are on the crystal's structure and ground state.", "r²SCAN puts the magnetic metals Cr, Fe and Co too low in energy beside many of their compounds, so one that has been made can seem unstable, most of all where that element is among its competing phases.", "r²SCAN can give a metal moments that are too large, or that the real one lacks, and can choose the wrong order."], "structure": {"cell": {"a": 3.207, "c": 9.673}, "sites": [["Hf", "1a", 0, 0, 0], ["Hf", "2g", 0, 0, 0.3368], ["Co", "1d", 0.5, 0.5, 0.5], ["Ru", "2h", 0.5, 0.5, 0.1679]], "relaxed_in": "r²SCAN", "starting_structure": "a calculated one from the Alexandria database"}, "values": {"mean_charges_e": {"Hf": 1.51, "Co": -1.27, "Ru": -1.62}, "charges_of_unlike_sites_e": {"Hf1": 1.57, "Hf2": 1.48}, "mean_basin_volumes_Å3": {"Hf": 13.3, "Co": 17.6, "Ru": 21.0}}, "ground_state": {"method": "r²SCAN", "program": "our DFT code", "energy_above_hull_meV_per_atom": 17, "magnetic_order": "ferromagnetic"}, "run_times": {"this_property": ["Our DFT code, r²SCAN single point with Bader charges (6 atoms, 968 k-points, spin-polarised): 97 s on 4 vCPUs (Intel Xeon)."]}}